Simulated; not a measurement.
{"formula": "C19H17Cl2PPd", "space_group": "P-1", "property": "electric field gradients and quadrupole couplings", "method": {"name": "r²SCAN+rVV10", "program": "dft", "known_error": "In our tests on 74 crystals, 83 quadrupole couplings of various elements lay typically 10% from the measured ones, and within 25% four times in five, though small ones can be far off."}, "notes": ["The gradients are for atoms at rest. Vzz is the tensor's principal value of largest size. A coupling is the size of eQVzz/h, for the isotope's tabulated quadrupole moment Q (Stone, IAEA, INDC(NDS)-0833, 2021). A site's number counts its element's sites in the structure's order.", "Our tests had no ²H. Where water or a CH₃, NH₃ or NH₄ group turns, a measured coupling is an average, and can be far smaller.", "The remaining notes are on the crystal's structure and ground state.", "In a crystal of molecules, the gap in r²SCAN+rVV10 was typically 35 to 45% narrower than by G₀W₀ in our tests."], "caution": "Some of these results are doubtful; see the notes after them.", "structure": {"cell": {"a": 9.208, "b": 10.127, "c": 10.625, "alpha": 100.09, "beta": 97.29, "gamma": 112.95}, "sites": [["Pd", "2i", 0.1627, 0.1749, 0.0513], ["C", "2i", 0.0266, 0.5897, 0.1533], ["C", "2i", 0.072, 0.4784, 0.1736], ["C", "2i", 0.0935, 0.3347, 0.5583], ["C", "2i", 0.1176, 0.2194, 0.5969], ["C", "2i", 0.1441, 0.7329, 0.1706], ["C", "2i", 0.1435, 0.3777, 0.4482], ["C", "2i", 0.1906, 0.1455, 0.5236], ["C", "2i", 0.2186, 0.3053, 0.3753], ["C", "2i", 0.2356, 0.5098, 0.2126], ["C", "2i", 0.2395, 0.1867, 0.4128], ["C", "2i", 0.3066, 0.7647, 0.2093], ["C", "2i", 0.3094, 0.8979, 0.7219], ["C", "2i", 0.3334, 0.8266, 0.6074], ["C", "2i", 0.3531, 0.6538, 0.2307], ["C", "2i", 0.3442, 0.8616, 0.839], ["C", "2i", 0.3925, 0.7199, 0.6105], ["C", "2i", 0.4038, 0.7551, 0.8421], ["C", "2i", 0.4292, 0.6836, 0.7277], ["C", "2i", 0.4937, 0.5687, 0.7314], ["P", "2i", 0.2849, 0.3574, 0.2308], ["H", "2i", 0.0196, 0.6338, 0.8421], ["H", "2i", 0.0365, 0.3925, 0.6147], ["H", "2i", 0.1, 0.4348, 0.8778], ["H", "2i", 0.1084, 0.8194, 0.153], ["H", "2i", 0.0796, 0.1866, 0.6833], ["H", "2i", 0.1247, 0.4683, 0.4198], ["H", "2i", 0.2061, 0.053, 0.5511], ["H", "2i", 0.2629, 0.9809, 0.7214], ["H", "2i", 0.2916, 0.1256, 0.3543], ["H", "2i", 0.3053, 0.8528, 0.5151], ["H", "2i", 0.324, 0.9163, 0.928], ["H", "2i", 0.3984, 0.876, 0.222], ["H", "2i", 0.4105, 0.6643, 0.5209], ["H", "2i", 0.4309, 0.7267, 0.9333], ["H", "2i", 0.4804, 0.6804, 0.2591], ["H", "2i", 0.4509, 0.4862, 0.6375], ["H", "2i", 0.455, 0.5121, 0.808], ["Cl", "2i", 0.0217, 0.9826, 0.8512], ["Cl", "2i", 0.3269, 0.3211, 0.9395]], "relaxed_in": "r²SCAN+rVV10", "starting_structure": "a measured one from the Crystallography Open Database"}, "values": {"sites": {"Pd": {"Vzz_1e21_V_per_m2": null}, "C1": {"Vzz_1e21_V_per_m2": 3.23, "asymmetry": 0.04}, "C2": {"Vzz_1e21_V_per_m2": 2.97, "asymmetry": 0.18}, "C3": {"Vzz_1e21_V_per_m2": 3.02, "asymmetry": 0.09}, "C4": {"Vzz_1e21_V_per_m2": 3.54, "asymmetry": 0.03}, "C5": {"Vzz_1e21_V_per_m2": 3.41, "asymmetry": 0.04}, "C6": {"Vzz_1e21_V_per_m2": 3.08, "asymmetry": 0.17}, "C7": {"Vzz_1e21_V_per_m2": 2.93, "asymmetry": 0.13}, "C8": {"Vzz_1e21_V_per_m2": 1.85, "asymmetry": 0.91}, "C9": {"Vzz_1e21_V_per_m2": 1.84, "asymmetry": 0.95}, "C10": {"Vzz_1e21_V_per_m2": 3.06, "asymmetry": 0.17}, "C11": {"Vzz_1e21_V_per_m2": 3.14, "asymmetry": 0.09}, "C12": {"Vzz_1e21_V_per_m2": 3.03, "asymmetry": 0.09}, "C13": {"Vzz_1e21_V_per_m2": 2.87, "asymmetry": 0.18}, "C14": {"Vzz_1e21_V_per_m2": 3.06, "asymmetry": 0.16}, "C15": {"Vzz_1e21_V_per_m2": 3.08, "asymmetry": 0.12}, "C16": {"Vzz_1e21_V_per_m2": 2.67, "asymmetry": 0.24}, "C17": {"Vzz_1e21_V_per_m2": 3.06, "asymmetry": 0.12}, "C18": {"Vzz_1e21_V_per_m2": 2.36, "asymmetry": 0.79}, "C19": {"Vzz_1e21_V_per_m2": 1.24, "asymmetry": 0.87}, "P": {"Vzz_1e21_V_per_m2": -3.4, "asymmetry": 0.19}, "H1": {"Vzz_1e21_V_per_m2": 2.79, "asymmetry": 0.07, "isotope": "2H", "quadrupole_coupling_size_MHz": 0.193, "highest_NQR_line_MHz": 0.148}, "H2": {"Vzz_1e21_V_per_m2": 2.88, "asymmetry": 0.06, "isotope": "2H", "quadrupole_coupling_size_MHz": 0.199, "highest_NQR_line_MHz": 0.153}, "H3": {"Vzz_1e21_V_per_m2": 2.79, "asymmetry": 0.05, "isotope": "2H", "quadrupole_coupling_size_MHz": 0.193, "highest_NQR_line_MHz": 0.147}, "H4": {"Vzz_1e21_V_per_m2": 2.81, "asymmetry": 0.05, "isotope": "2H", "quadrupole_coupling_size_MHz": 0.194, "highest_NQR_line_MHz": 0.148}, "H5": {"Vzz_1e21_V_per_m2": 2.85, "asymmetry": 0.06, "isotope": "2H", "quadrupole_coupling_size_MHz": 0.197, "highest_NQR_line_MHz": 0.15}, "H6": {"Vzz_1e21_V_per_m2": 2.88, "asymmetry": 0.07, "isotope": "2H", "quadrupole_coupling_size_MHz": 0.199, "highest_NQR_line_MHz": 0.153}, "H7": {"Vzz_1e21_V_per_m2": 2.92, "asymmetry": 0.06, "isotope": "2H", "quadrupole_coupling_size_MHz": 0.202, "highest_NQR_line_MHz": 0.155}, "H8": {"Vzz_1e21_V_per_m2": 2.9, "asymmetry": 0.07, "isotope": "2H", "quadrupole_coupling_size_MHz": 0.2, "highest_NQR_line_MHz": 0.154}, "H9": {"Vzz_1e21_V_per_m2": 2.86, "asymmetry": 0.07, "isotope": "2H", "quadrupole_coupling_size_MHz": 0.197, "highest_NQR_line_MHz": 0.152}, "H10": {"Vzz_1e21_V_per_m2": 2.87, "asymmetry": 0.07, "isotope": "2H", "quadrupole_coupling_size_MHz": 0.199, "highest_NQR_line_MHz": 0.152}, "H11": {"Vzz_1e21_V_per_m2": 2.87, "asymmetry": 0.06, "isotope": "2H", "quadrupole_coupling_size_MHz": 0.198, "highest_NQR_line_MHz": 0.151}, "H12": {"Vzz_1e21_V_per_m2": 2.83, "asymmetry": 0.06, "isotope": "2H", "quadrupole_coupling_size_MHz": 0.196, "highest_NQR_line_MHz": 0.15}, "H13": {"Vzz_1e21_V_per_m2": 2.89, "asymmetry": 0.07, "isotope": "2H", "quadrupole_coupling_size_MHz": 0.199, "highest_NQR_line_MHz": 0.153}, "H14": {"Vzz_1e21_V_per_m2": 2.79, "asymmetry": 0.07, "isotope": "2H", "quadrupole_coupling_size_MHz": 0.193, "highest_NQR_line_MHz": 0.148}, "H15": {"Vzz_1e21_V_per_m2": 2.85, "asymmetry": 0.08, "isotope": "2H", "quadrupole_coupling_size_MHz": 0.197, "highest_NQR_line_MHz": 0.152}, "H16": {"Vzz_1e21_V_per_m2": 2.71, "asymmetry": 0.03, "isotope": "2H", "quadrupole_coupling_size_MHz": 0.188, "highest_NQR_line_MHz": 0.142}, "H17": {"Vzz_1e21_V_per_m2": 2.64, "asymmetry": 0.04, "isotope": "2H", "quadrupole_coupling_size_MHz": 0.183, "highest_NQR_line_MHz": 0.139}, "Cl1": {"Vzz_1e21_V_per_m2": -12.5, "asymmetry": 0.8, "Vzz_axis": "at 90° to its shortest bond (to Pd)", "isotope": "35Cl", "quadrupole_coupling_size_MHz": 24.8, "highest_NQR_line_MHz": 13.6}, "Cl2": {"Vzz_1e21_V_per_m2": 21.4, "asymmetry": 0.1, "Vzz_axis": "towards a neighbouring Pd", "isotope": "35Cl", "quadrupole_coupling_size_MHz": 42.3, "highest_NQR_line_MHz": 21.2}}}, "ground_state": {"method": "r²SCAN+rVV10", "program": "dft", "energy_above_hull_meV_per_atom": 140, "magnetic_order": "none"}, "notes_on_the_results": {"notes": ["In 10²¹ V/m², Vzz comes out as −10.1 (asymmetry 0.56) at Pd. That isn't given as a value, since it's what is left of large parts that cancel, on which our codes have disagreed.", "By Löwdin's projections, Cl1's p orbital along the axis of Vzz holds 1.96 electrons, and the two across it 1.74 each on average; Cl2's p orbital along the axis of Vzz holds 1.60 electrons, and the two across it 1.96 each on average. These counts move charge from anions to cations, so they compare only between sites with like neighbours, and to about 0.03 electron. In our tests such counts followed large changes of a gradient, but not always those of about 10%.", "Where the asymmetry is near 1, Vzz's sign and axis say little."]}, "run_times": {"this_property": ["r²SCAN+rVV10 single point with electric field gradients (80 atoms, 48 k-points): 22 s on 16 vCPUs (AMD EPYC).", "r²SCAN+rVV10 single point (80 atoms, 48 k-points): 44 s on 16 vCPUs (AMD EPYC).", "Together these used 18 vCPU-minutes."]}}